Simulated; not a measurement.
{"step": "Si–Si + NH₃ → Si–NH₂ + H–Si", "site": "one of the stack's own Si–Si bonds", "place": "1.0 Å into the Si from interface 1, Si(001) under Si₄O₅N₂", "stack": "Si₄O₅N₂ on Si(001)", "series": ["the reactions of one bond (at Si109–Si110, one of the stack's own Si–Si bonds) in a stack of Si₄O₅N₂ on Si(001), by the reagent"], "model": "The clean cell has 236 atoms and is 11.5 × 11.5 Å in the plane. It repeats 18 Å of Si and 11 Å of amorphous Si₄O₅N₂, with no vacuum. In the plane the Si has r²SCAN's lattice constant (a = 5.444 Å). The film is one small, fully bonded network of about 2.4 g/cm³, which stands in for the glass. The channel's atoms with one, two and three bonds to O or N number 4, 4 and 1 at interface 1, and 4, 5 and 3 at interface 2. The cell is one of 48 networks that were annealed by switching bonds under a model of springs, with six H atoms on chosen sorts of site. The learned potential PET-MAD relaxed the lowest, and r²SCAN chose among eight for a low energy, a clean gap, a small field in the channel and a usual density. The cell was aged until 47 anneals and pushes with PET-MAD proposed nothing that r²SCAN put 0.01 eV lower. r²SCAN then relaxed its atoms and its period. A real interface has many local structures, and this is only one.", "method": "Plane-wave PAW DFT in our DFT code, with waves that fade out about a cutoff of 510 eV and end at 561, the one k-point (¼, ¼, ¼) and 0.01 eV of Gaussian smearing. A model of springs sketched routes for this step, with its possible partners and the sides from which they meet. A learned potential followed those, and proposed 4 routes. The meta-GGA r²SCAN took a single point at each one's top, and relaxed the ends of each, with all atoms free in a fixed lattice. It ran a climbing-image nudged elastic band of five inner images on 3 of them, and the one with about the lowest top is given, with a preference for the named bonds and for low ends. The screened hybrid HSE06 then relaxed that route's ends and band again. The values in the double range-separated hybrid HISS are single points on HSE06's structures. The values in r²SCAN+rVV10 and the GGA RPBE are single points on r²SCAN's structures. The periodic images of each stage's fitted dipole are removed by this study's own model of layered dielectrics. Every functional's start, top and end were solved with a search for lower electronic states. This is one step at one site of one model, and another mechanism can be lower. The energies have no vibrations, tunnelling or temperature.", "known_errors": "Against 10 measured activation energies of H₂'s reaction with dangling bonds and of the H's loss, with zero-point terms, HSE06 was 0.35 eV off on average (16% of their size). That missed our marks, but beat predicting no change between like cases. The others' mean misses were: HISS 0.36 eV (17%), r²SCAN 0.39 eV (18%). At the Si and Ge of a channel, its barriers counted from H₂ in the gas were on average 0.33 eV too low (21%), and its energies to free an H atom 0.48 eV too high (18%). Some of the measured barriers count from H₂ dissolved in the oxide, which could move that first error by 0.1 eV (6%) either way. Those are all in Si, SiGe, SiC or SiO₂, and no other material's, passivant's or step's energy was checked. In 162 cases drawn at random, a wider search from another seed found a top over 0.1 eV lower in r²SCAN for 11, by up to 1.05 eV (65% of its barrier). In 124 cases, VASP's r²SCAN barrier on the same structures differed by 0.01 eV on average (0.9%).", "conventions": "The reaction energy is the end's less the start's. Each is this route's own local minimum, with the reactants or the products side by side, and their lowest form can lie well under it. Atoms keep their numbers in the clean stack, but for added ones and the site's own H, which follow those, and z runs across the layers. Each near atom is given in one periodic image, so a bond may cross the cell's edge. An IAO charge is an atom's charge in our DFT code's intrinsic atomic orbitals.", "bonds_in_HSE06": {"broken": ["Si109–Si110", "N237–H240"], "formed": ["Si109–H240", "Si110–N237"]}, "barrier_eV": {"HSE06": 2.41, "HISS": 2.58, "r²SCAN": 2.36, "r²SCAN+rVV10": 2.35, "RPBE": 2.39}, "reverse_barrier_eV": {"HSE06": 1.67, "HISS": 1.88, "r²SCAN": 1.64, "r²SCAN+rVV10": 1.63, "RPBE": 1.48}, "reaction_energy_eV": {"HSE06": 0.74, "HISS": 0.7, "r²SCAN": 0.71, "r²SCAN+rVV10": 0.72, "RPBE": 0.91}, "eV over the neutral site alone and NH₃ in the gas": {"start": {"HSE06": 0.0, "HISS": -0.08, "r²SCAN": -0.24, "r²SCAN+rVV10": -0.5, "RPBE": 0.44}, "top": {"HSE06": 2.41, "HISS": 2.51, "r²SCAN": 2.12, "r²SCAN+rVV10": 1.86, "RPBE": 2.83}, "end": {"HSE06": 0.74, "HISS": 0.62, "r²SCAN": 0.47, "r²SCAN+rVV10": 0.22, "RPBE": 1.35}}, "agreement_of_the_functionals": {"spread_of_the_barrier": "0.23 eV, or 10% of HSE06's barrier", "all_give_the_reaction_energy_one_sign": true}, "paths": {"HSE06": {"distance_along_it_angstrom": [0.0, 1.15, 2.28, 3.35, 4.45, 5.48, 6.61], "uncorrected_energy_eV": [0.0, 0.05, 0.25, 0.68, 2.41, 1.05, 0.74], "lengths_angstrom": {"Si109–Si110": [2.49, 2.48, 2.47, 2.62, 3.09, 3.35, 3.42], "Si109–H240": [3.87, 3.33, 2.83, 2.38, 1.71, 1.51, 1.5], "Si110–N237": [3.65, 3.08, 2.42, 2.05, 1.86, 1.77, 1.75], "N237–H240": [1.01, 1.01, 1.01, 1.01, 1.34, 2.12, 2.27]}}, "r²SCAN": {"distance_along_it_angstrom": [0.0, 0.91, 2.06, 3.1, 4.11, 5.12, 6.19], "uncorrected_energy_eV": [0.0, 0.05, 0.27, 0.78, 2.36, 1.03, 0.71], "lengths_angstrom": {"Si109–Si110": [2.49, 2.48, 2.48, 2.66, 3.05, 3.31, 3.39], "Si109–H240": [3.76, 3.31, 2.79, 2.34, 1.71, 1.52, 1.51], "Si110–N237": [3.53, 3.08, 2.42, 2.06, 1.88, 1.78, 1.76], "N237–H240": [1.01, 1.01, 1.01, 1.01, 1.35, 2.11, 2.27]}}}, "hydrogen's_vibrations_in_r²SCAN": {"moving_atoms_with_all_others_held": ["H240"], "harmonic_modes_per_cm": {"start": [861, 1244, 3414], "top": ["1303i", 1095, 1432], "end": [671, 1009, 1957]}, "zero_point_energy_to_add_eV": {"barrier": {"H": -0.185, "D": -0.131}, "reverse_barrier": {"H": -0.069, "D": -0.049}, "reaction_energy": {"H": -0.117, "D": -0.083}}}, "rates": {"about": "Estimates as (kT/h) exp(−barrier/kT), with any zero-point term above, and with no entropy or tunnelling. They are for atoms that already lie as at that end, so the supply of a reactant isn't in them. A barrier under 0.15 eV has none, nor has a path with no top between its ends, or an end that is held or that lies over a dip. The isotope ratio is from the harmonic partition functions of the modes above. An error of 0.1 eV is a factor of 18 at 125 °C, and of 6 at 400 °C.", "forward at 125 °C": {"log10_per_second": {"HSE06": -15.2, "HISS": -17.4, "r²SCAN": -14.6, "r²SCAN+rVV10": -14.5, "RPBE": -15.0}, "spread_in_decades": 2.9, "rate_over_that_with_D_for_every_moving_H": 5.1}, "forward at 400 °C": {"log10_per_second": {"HSE06": -3.5, "HISS": -4.8, "r²SCAN": -3.1, "r²SCAN+rVV10": -3.1, "RPBE": -3.4}, "spread_in_decades": 1.7, "rate_over_that_with_D_for_every_moving_H": 2.7}, "reverse at 125 °C": {"log10_per_second": {"HSE06": -7.3, "HISS": -10.0, "r²SCAN": -7.0, "r²SCAN+rVV10": -6.8, "RPBE": -4.9}, "spread_in_decades": 5.1, "rate_over_that_with_D_for_every_moving_H": 2.0}, "reverse at 400 °C": {"log10_per_second": {"HSE06": 1.2, "HISS": -0.4, "r²SCAN": 1.4, "r²SCAN+rVV10": 1.5, "RPBE": 2.6}, "spread_in_decades": 3.0, "rate_over_that_with_D_for_every_moving_H": 1.7}}, "electrons_in_HSE06": {"gap of Si, eV": 1.13, "start": {"iao_charges": {"N237": -0.88, "H238": 0.29, "H239": 0.29, "H240": 0.29, "Si109": 0.57, "Si110": 0.57}}, "top": {"iao_charges": {"N237": -0.83, "H238": 0.31, "H239": 0.3, "H240": 0.13, "Si109": 0.43, "Si110": 0.86}}, "end": {"iao_charges": {"N237": -0.93, "H238": 0.3, "H239": 0.29, "H240": -0.17, "Si109": 0.69, "Si110": 0.94}}}, "ends_in_HSE06": {"start": [{"atom": "N237", "bonds_angstrom": {"H238": 1.009, "H239": 1.011, "H240": 1.012}, "bond_angles_degrees": [106.1, 106.1, 106.9]}, {"atom": "H238", "bonds_angstrom": {"N237": 1.009}}, {"atom": "H239", "bonds_angstrom": {"N237": 1.011}}, {"atom": "H240", "bonds_angstrom": {"N237": 1.012}}, {"atom": "Si109", "bonds_angstrom": {"O222": 1.642, "Si105": 2.389, "Si100": 2.438, "Si110": 2.494}, "bond_angles_degrees": [101.8, 106.4, 106.7, 107.1, 113.9, 119.5]}, {"atom": "Si110", "bonds_angstrom": {"O224": 1.648, "Si101": 2.348, "Si102": 2.379, "Si109": 2.494}, "bond_angles_degrees": [101.0, 103.8, 106.1, 109.6, 111.6, 123.8]}], "end": [{"atom": "N237", "bonds_angstrom": {"H239": 1.007, "H238": 1.013, "Si110": 1.75}, "bond_angles_degrees": [109.1, 113.6, 123.5]}, {"atom": "H238", "bonds_angstrom": {"N237": 1.013}}, {"atom": "H239", "bonds_angstrom": {"N237": 1.007}}, {"atom": "H240", "bonds_angstrom": {"Si109": 1.498}}, {"atom": "Si109", "bonds_angstrom": {"H240": 1.498, "O222": 1.644, "Si100": 2.351, "Si105": 2.377}, "bond_angles_degrees": [88.4, 103.3, 107.2, 110.2, 115.2, 128.6]}, {"atom": "Si110", "bonds_angstrom": {"O224": 1.659, "N237": 1.75, "Si102": 2.335, "Si101": 2.412}, "bond_angles_degrees": [89.6, 93.3, 105.1, 108.5, 125.4, 139.9]}]}, "near_atoms_in_HSE06_angstrom": {"start": {"H240": [1.94, -0.41, 2.16], "N237": [1.19, 0.26, 2.28], "Si109": [-0.96, -1.06, -0.32], "H239": [0.75, 0.03, 3.16], "Si110": [-0.95, 1.43, -0.44], "H238": [1.62, 1.17, 2.41], "O222": [-0.78, -1.8, 1.14], "Si105": [0.95, -1.62, -1.64], "Si102": [1.08, 2.03, -1.51], "Si114": [2.97, -0.98, -0.61], "O224": [-1.27, 2.41, 0.85], "Si111": [3.14, 1.37, -0.45], "Si180": [-0.77, -2.4, 2.64], "Si101": [-2.76, 1.93, -1.84], "O231": [-3.08, 0.03, 2.08], "O205": [3.39, -1.48, 0.94], "Si100": [-2.92, -1.81, -1.57], "O191": [-1.35, -1.13, 3.58], "O206": [-1.32, 1.69, 3.31], "H119": [-0.93, -3.75, -0.37], "Si169": [-0.85, 2.94, 2.31], "O197": [3.67, 1.56, 1.1], "O223": [0.75, 3.26, 2.21], "Si176": [-2.22, 0.28, 3.43], "Si92": [-2.87, 0.02, -3.14], "N132": [0.8, -2.9, 3.18], "N136": [-4.92, -0.01, 0.03], "Si116": [-4.71, 1.64, -0.62], "H150": [3.51, 1.45, 3.54], "Si149": [4.51, 1.66, 2.49], "Si160": [1.76, 4.53, 2.17]}, "top, those over 0.1 Å from the start": {"H240": [0.0, 0.0, 0.0], "N237": [0.31, 0.83, 1.0], "Si109": [-0.93, -1.36, -0.45], "H239": [-0.1, 0.31, 1.76], "Si110": [-0.77, 1.71, -0.24], "H238": [1.14, 1.31, 1.34], "O222": [-0.73, -1.91, 1.1], "Si105": [1.02, -1.75, -1.71], "Si102": [1.15, 2.06, -1.59], "O224": [-1.37, 2.89, 0.77], "Si101": [-2.67, 1.86, -1.72], "O191": [-1.31, -1.04, 3.5], "O206": [-1.41, 1.77, 3.2], "Si169": [-0.94, 3.11, 2.31], "O223": [0.69, 3.33, 2.27]}, "end, those over 0.1 Å from the start": {"H240": [-1.57, -0.12, -0.32], "N237": [0.25, 0.77, 0.72], "Si109": [-1.09, -1.53, -0.43], "H239": [-0.17, 0.08, 1.32], "Si110": [-0.67, 1.86, -0.3], "H238": [1.01, 1.23, 1.21], "O222": [-0.73, -1.93, 1.13], "Si102": [1.23, 2.2, -1.62], "O224": [-1.33, 2.97, 0.74], "Si101": [-2.61, 1.84, -1.74], "Si100": [-3.04, -2.02, -1.65], "O206": [-1.4, 1.74, 3.15], "Si169": [-0.91, 3.09, 2.3], "Si92": [-2.81, -0.06, -3.08]}}, "other_routes_in_r²SCAN": ["Its top lies 0.37 eV under the given one's, and in it Si110–H240 also forms, Si111–N237 also forms and Si110–N237 doesn't change as named.", "Its top lies 0.08 eV over the given one's."], "run_times": ["r²SCAN relaxation in our DFT code (236 atoms): 60 s on 16 vCPUs (AMD EPYC).", "r²SCAN single point with a search for lower states in our DFT code, 4 runs (236 to 240 atoms): 93 to 242 s each on 16 vCPUs (AMD EPYC, Intel Xeon, Intel Xeon 6975P-C).", "sketches of the reaction's routes from a model of springs: 5 s on 2 vCPUs (Intel Xeon).", "searches for saddles and their ends with a learned potential, and not DFT (240 atoms): 104 s on one shared H100.", "r²SCAN single point in our DFT code, 4 runs (240 atoms): 62 to 77 s each on 16 vCPUs (AMD EPYC 9755, Intel Xeon Platinum 8488C).", "r²SCAN relaxation of a reaction's end in our DFT code, 8 runs (240 atoms): 122 to 272 s each on 16 vCPUs (Intel Xeon).", "r²SCAN elastic band in our DFT code, 3 runs (240 atoms): 1,416 to 1,859 s each on 16 vCPUs (AMD EPYC 9755).", "HSE06 relaxation in our DFT code (236 atoms): 245 s on 16 vCPUs (AMD EPYC).", "HSE06 single point with a search for lower states in our DFT code (236 atoms): 29 s on one H200.", "HSE06 relaxation of a reaction's end in our DFT code (240 atoms): 1,226 s on 16 vCPUs (Intel Xeon).", "HSE06 relaxation of a reaction's end in our DFT code (240 atoms): 14 s on one H100.", "HSE06 elastic band in our DFT code (240 atoms): 112 s on one H100.", "HSE06 single point with a search for lower states in our DFT code, 3 runs (240 atoms): 31 to 34 s each on one H100.", "HISS single point with a search for lower states in our DFT code, 3 runs (240 atoms): 44 to 65 s each on one H100.", "HISS single point with a search for lower states in our DFT code (236 atoms): 48 s on one H200.", "RPBE single point with a search for lower states in our DFT code, 4 runs (236 to 240 atoms): 75 to 195 s each on 16 vCPUs (AMD EPYC, AMD EPYC 9755, Intel Xeon).", "r²SCAN+rVV10 single point with a search for lower states in our DFT code, 4 runs (236 to 240 atoms): 122 to 316 s each on 16 vCPUs (AMD EPYC 9755, Intel Xeon).", "r²SCAN displacements of hydrogen in our DFT code, 3 runs (240 atoms): 136 to 329 s each on 16 vCPUs (AMD EPYC, AMD EPYC 9755, Intel Xeon)."]}